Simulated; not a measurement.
{"formula": "Cr3RhIr2", "space_group": "Imma", "property": "electric field gradients and quadrupole couplings", "method": {"name": "r²SCAN", "program": "dft", "known_error": "These runs use the DFT code's usual PAW data, as the ground state did."}, "notes": ["The gradients are for atoms at rest. Vzz is the tensor's principal value of largest size. A coupling is the size of eQVzz/h, for the isotope's tabulated quadrupole moment Q (Stone, IAEA, INDC(NDS)-0833, 2021). A site's number counts its element's sites in the structure's order.", "Spin–orbit coupling is left out, which can move the gradients at and beside Ir. In our tests it moved some heavy elements' by next to nothing, and Bi's in Bi₂Se₃ by over half.", "The gradients are those of the magnetic state, whose order, uneven filling of the orbitals or slight distortion can give a site a gradient or an asymmetry that the structure's symmetry forbids. Where it makes a site's atoms differ, the largest is given. An NQR line leaves out the hyperfine field of that order, which would split it.", "The remaining notes are on the crystal's structure and ground state.", "r²SCAN can give a metal moments that are too large, or that the real one lacks, and can choose the wrong order.", "r²SCAN's large moments on Cr made several metals' volumes over 5% too large in our tests."], "caution": "Some of these results are doubtful; see the notes after them.", "structure": {"cell": {"a": 3.843, "b": 7.376, "c": 11.527}, "sites": [["Cr", "4a", 0, 0, 0], ["Cr", "8h", 0, 0, 0.3336], ["Rh", "4e", 0, 0.25, 0.833], ["Ir", "4e", 0, 0.25, 0.166], ["Ir", "4e", 0, 0.25, 0.501]], "relaxed_in": "r²SCAN", "starting_structure": "a calculated one from the Alexandria database"}, "values": {"sites": {"Cr1": {"Vzz_1e21_V_per_m2": -1.22, "asymmetry": 0.54, "isotope": "53Cr", "quadrupole_coupling_size_MHz": 4.41, "highest_NQR_line_MHz": 2.31}, "Cr2": {"Vzz_1e21_V_per_m2": -0.95, "asymmetry": 0.08, "isotope": "53Cr", "quadrupole_coupling_size_MHz": 3.45, "highest_NQR_line_MHz": 1.73}, "Rh": {"Vzz_1e21_V_per_m2": 3.35, "asymmetry": 0.01}, "Ir1": {"Vzz_1e21_V_per_m2": 7.81, "asymmetry": 0.1, "Vzz_axis": "along b", "isotope": "191Ir", "quadrupole_coupling_size_MHz": 154, "highest_NQR_line_MHz": 77.2}, "Ir2": {"Vzz_1e21_V_per_m2": 7.6, "asymmetry": 0.06, "Vzz_axis": "along b", "isotope": "191Ir", "quadrupole_coupling_size_MHz": 150, "highest_NQR_line_MHz": 75.1}}}, "ground_state": {"method": "r²SCAN", "program": "dft", "energy_above_hull_meV_per_atom": null, "magnetic_order": "antiferromagnetic"}, "notes_on_the_results": {"notes": ["By Löwdin's projections in the DFT code, Ir1's d orbitals hold 7.97 electrons, and dxy + dx²−y² − (dxz + dyz)/2 − dz² is −0.07, with z along the axis of Vzz; Ir2's d orbitals hold 7.98 electrons, and dxy + dx²−y² − (dxz + dyz)/2 − dz² is −0.06, with z along the axis of Vzz. These counts move charge from anions to cations, so they compare only between sites with like neighbours, and to about 0.03 electron. A positive imbalance makes Vzz more positive, but uneven p orbitals, which aren't counted, often outweigh it.", "The gradient at Ir1 and Ir2 is less sure than the known error says.", "At Cr1, Cr2 and Rh, a coarser mesh of k-points may change the gradient by up to a quarter, or by 0.04 × 10²¹ V/m² where it is small.", "The remaining notes are on the crystal's structure and ground state.", "We don't give the energy above the hull, which is in doubt."]}, "run_times": {"this_property": ["r²SCAN single point with electric field gradients (24 atoms, 576 k-points, spin-polarised): 1.7 min on 16 vCPUs (Intel Xeon).", "r²SCAN single point with electric field gradients on a coarser k-mesh as a check (24 atoms, 270 k-points, spin-polarised): 73 s on 16 vCPUs (Intel Xeon).", "r²SCAN single point (24 atoms, 270 k-points, spin-polarised): 63 s on 16 vCPUs (AMD EPYC).", "Together these used 64 vCPU-minutes."]}}